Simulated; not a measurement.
{"formula": "Ca8Ir2Au", "space_group": "Cm", "property": "Mössbauer parameters", "of": {"nucleus": "193Ir"}, "method": {"name": "r²SCAN", "program": "dft", "known_error": "These runs use's own PAW data, which differ from the ground state's."}, "notes": ["Spin–orbit coupling is left out, which can move the gradients at and beside Ir and Au. In our tests it moved some heavy elements' by next to nothing, and Bi's in Bi₂Se₃ by over half."], "values": {"sites": {"Ir": {"isomer_shift_mm_per_s": 2.28, "quadrupole_splitting_mm_per_s": -1.62, "Vzz_1e21_V_per_m2": -10.5, "asymmetry": 0.12, "Vzz_axis": "at 83° to its shortest bond (to Ca)"}}}, "structure": {"cell": {"a": 8.825, "b": 12.912, "c": 5.914, "beta": 105.62}, "sites": [["Ca", "2a", 0, 0, 0], ["Ca", "2a", 0.2536, 0, 0.5888], ["Ca", "4b", 0.1218, 0.2684, 0.7876], ["Ca", "4b", 0.325, 0.3642, 0.3718], ["Ca", "4b", 0.424, 0.1366, 0.1936], ["Ir", "4b", 0.127, 0.1852, 0.2927], ["Au", "2a", 0.6224, 0, 0.9456]], "relaxed_in": "r²SCAN", "starting_structure": "a calculated one from the Alexandria database"}, "ground_state": {"method": "r²SCAN", "program": "dft", "energy_above_hull_meV_per_atom": 56, "magnetic_order": "none"}, "notes_on_the_results": {"notes": ["The parameters are for atoms at rest. Velocities are for the γ ray of 73 keV. The splitting has the sign of eQVzz, for the ground level's tabulated quadrupole moment Q of +751 mb (Stone, IAEA, INDC(NDS)-0833, 2021).", "By Löwdin's projections in the DFT code, Ir's d orbitals hold 8.40 electrons, and dxy + dx²−y² − (dxz + dyz)/2 − dz² is +0.01, with z along the axis of Vzz. These counts move charge from anions to cations, so they compare only between sites with like neighbours, and to about 0.03 electron. A positive imbalance makes Vzz more positive, but uneven p orbitals, which aren't counted, often outweigh it.", "The isomer shift is against Ir metal, from the density at the nucleus by a straight line that is fitted to the measured shifts of 7 sites. So few sites make the known error itself unsure, and five of them are complex ions, which we calculated in salts of our own choice."]}, "run_times": {"this_property": ["r²SCAN single point with electric field gradients (11 atoms, 640 k-points): 3.7 min on 4 vCPUs (Intel Xeon).", "r²SCAN single point with electric field gradients on a coarser k-mesh as a check (11 atoms, 324 k-points): 71 s on 4 vCPUs (Intel Xeon).", "r²SCAN single point (11 atoms, 324 k-points): 30 s on 16 vCPUs (AMD EPYC).", "Together these used 28 vCPU-minutes."]}}